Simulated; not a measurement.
{"fragment": "CH2", "formula": "CH2", "covered_by": "C*, 4 in the cell, or 3.9 a nm²", "face": "Ir(111)", "about": "Part of a network of reactions for the thermal atomic layer deposition of Ir on itself. The slab was cut from the crystal at rev-vdW-DF2's lattice (a = 3.859 Å), and is 11.1 Å thick, with its lowest 67% of atoms held. In rev-vdW-DF2's tests of this slab with Cl, CO and an adatom, a finer k-mesh than the energies' moved an energy of adsorption by up to 0.02 eV (1.0%), a wider cell (where the site was the same) by 0.05 eV (2.3%), and more held layers by 0.06 eV (2.9%), where the percentages are of those energies' mean size.", "method": "Plane-wave PAW DFT in our DFT code. rev-vdW-DF2 made the structures and vibrations, from starts that learned potentials proposed, and r²SCAN+rVV10, optB88-vdW and RPBE are single points on those structures. optB88-vdW is close kin to rev-vdW-DF2, so their agreement shows little. RPBE has no dispersion, so it binds large fragments too weakly, to the slab and to each other. A star marks what is adsorbed. Energies are electronic, with no zero-point energy unless they say so. PET-MAD ran with D3 dispersion. The slab is Ir96, with its lowest 64 atoms held, in a cell of 1.03 nm² by 27.5 Å, with a dipole correction. Its k-mesh is 2×2 shifted for structures and 3×3 shifted for energies, which are extrapolated from a Gaussian smearing of 0.2 eV. Each energy had a search for lower electronic states. rev-vdW-DF2's also tested for a magnet, and the other methods have spin only where it found one. In a bond or a structure the slab's atoms are marked (s) and the layer's (l), and z is from the slab's highest atom under the layer alone. Atoms count as bonded within 1.22 times the sum of their covalent radii plus 0.1 Å, and hollows of different stacking aren't told apart. Wavenumbers are with the slab held still, so by the reduced mass the stretch of a bond to one of its atoms is too low, by up to about half where that atom is much the lighter. The layer is held still too, so the stretch of a heavy atom's bond to one of its light atoms can be several times too low. The layer's copies are spectators, and whatever the equation names is added to them. Every structure has that same count, which stay whole on the slab but are arranged anew, and its energy is taken against the layer alone, as its own search arranged it, which needn't be the lowest way. What is added can squeeze the spectators into the rest of a small cell, which can cost more than on a wide face at this coverage. Only a metal atom that is added, bare or in a complex, may bond to spectators, and not if one of its ligands is their like. Any other bond to one counts as another species, and so as another step. Whether such a layer would form, or last at a process's temperature, isn't tested here.", "the_layer_alone_in_rev-vdW-DF2": {"copies_by_their_bonds": {"C to 3 Ir": 4}}, "known_errors": ["Against 9 binding energies of H, O and small molecules on Ru, Rh and Ir, derived from measurements, the mean absolute error was 0.33 eV (29% of the mean size) in rev-vdW-DF2, 0.49 (43%) in r²SCAN+rVV10, 0.33 (29%) in optB88-vdW and 0.29 (25%) in RPBE. In rev-vdW-DF2, all of them were too strong. RPBE's error is mostly that of NH₃ and two alkanes, which it binds too weakly or not at all. In rev-vdW-DF2, 7 differences between them of over 0.2 eV (0.61 on average) were 25% off, and 100% had the right sign. So rev-vdW-DF2 missed our pass mark (0.2 eV and 25%, with differences under 50% off and 85% right in sign). Trends between faces are barely tested. No measured case had a halogen, a precursor or a large ligand, or was on Mo or a compound.", "That check is of clean faces. Among spectators only two values were checked, water's binding among O on Ru and CO's barrier to burning among O on Rh (with 0.44 of a layer, against the measured 0.5), and the mean absolute error was 0.18 eV (20% of the mean size) in rev-vdW-DF2, 0.33 (37%) in r²SCAN+rVV10, 0.18 (21%) in optB88-vdW and 0.27 (30%) in RPBE. These are too few for a pass.", "A lower arrangement may exist. A fragment that is no step's reactant has seldom had such a start.", "Of 161 random states and tops on covered faces, a search twice as long from another seed found one lower by over 0.1 eV for 29 (18%), by 1.12 eV at most, and only a higher one for 25. It found one for 1 of the 2 that had none.", "In 14 random cases with no spin in the narrower cells, VASP's r²SCAN+rVV10 gave the saddles' heights over their two ends within 0.008 eV of this program's on average (1.0% of their mean size), and 0.04 eV at worst."], "search": "The learned potential PET-MAD relaxed 56 starts, and then 32 changes to the lowest. Some were set aside, as it bonded to a spectator (1 start). Another learned potential relaxed the lowest again. DFT relaxed 4 of the proposed structures.", "reaction": "CH4(g) → CH2* + H2(g)", "its_energy_eV": {"covered": {"rev-vdW-DF2": 0.93, "r²SCAN+rVV10": 0.94, "optB88-vdW": 0.96, "RPBE": 1.41, "range": "0.48 eV, 45% of their mean size (0.03 eV without RPBE)", "signs": "agree"}, "clean": {"rev-vdW-DF2": 0.65, "r²SCAN+rVV10": 0.64, "optB88-vdW": 0.69, "RPBE": 1.12}}, "rise_from_the_clean_face_eV": {"rev-vdW-DF2": 0.28, "r²SCAN+rVV10": 0.3, "optB88-vdW": 0.27, "RPBE": 0.29, "range": "0.03 eV, 11% of their mean size (0.03 eV without RPBE)", "signs": "agree"}, "in_rev-vdW-DF2": {"bonded": "C to 2 Ir", "bonded_on_the_clean_face": "C to 2 Ir", "bonds_to_the_slab_Å": {"C1–Ir(s)": [2.05, 2.12]}, "own_bonds_Å": {"C1–H2": 1.1, "C1–H3": 1.1}, "bader_charge_e": -0.14, "bader_charges_e": {"C1": -0.26, "H2": 0.06, "H3": 0.06}, "work_function_eV": {"the_layer_alone": 5.92, "with_it": 5.67}, "wavenumbers_cm-1": "213 350 586 662 756 880 1361 2958 3040", "to_the_nearest_spectators_Å": ["H3–C(l) 2.88", "C1–C(l) 3.16", "H2–C(l) 3.28"], "structure_Å": "C1 0.00 0.00 1.70; H2 0.78 0.46 2.32; H3 -0.79 -0.46 2.31; Ir(s) 0.72 -1.27 0.17; Ir(s) -0.60 0.99 0.01; C(l) -3.38 -0.56 1.04; C(l) 0.72 -3.02 1.11; C(l) 3.48 1.82 1.05"}, "doubts": ["Some of these results are doubtful; see the notes after them."], "notes_on_the_results": {"doubts": ["In rev-vdW-DF2 1 of 4 starts of CH2* didn't stay as they were. The lowest of those became CH* + H*, 0.20 eV below the given state, which may be short-lived.", "In rev-vdW-DF2 1 of 2 starts of CH2* on the clean face didn't stay as they were. The lowest of those became CH* + H*, 0.62 eV below the given state, which may be short-lived."]}, "run_times": ["a search for a fragment's layers with the learned potential PET-MAD (116 atoms): 1,825 s on 16 vCPUs (AMD EPYC).", "anneals by molecular dynamics, and relaxations with a learned potential, and not DFT (100 atoms): 67 s on one shared H100.", "relaxations with a learned potential, and not DFT, 2 runs (100 to 103 atoms): 1 s each on one shared H100.", "rev-vdW-DF2 relaxation of a slab in our DFT code, 9 runs (100 to 103 atoms): 61 to 431 s each on 16 vCPUs (AMD EPYC, Intel Xeon).", "rev-vdW-DF2 single point on a slab in our DFT code, with a search for lower electronic states, 3 runs (100 to 103 atoms): 84 to 466 s each on 16 vCPUs (AMD EPYC).", "a search for a fragment's poses with the learned potential PET-MAD (99 atoms): 127 s on 16 vCPUs (AMD EPYC).", "a search for a fragment's poses among spectators with the learned potential PET-MAD (103 atoms): 131 s on 16 vCPUs (AMD EPYC).", "r²SCAN+rVV10 single point on a slab in our DFT code, with a search for lower electronic states, 2 runs (100 to 103 atoms): 222 to 270 s each on 16 vCPUs (AMD EPYC).", "optB88-vdW single point on a slab in our DFT code, with a search for lower electronic states, 2 runs (100 to 103 atoms): 59 to 101 s each on 16 vCPUs (AMD EPYC, Intel Xeon).", "RPBE single point on a slab in our DFT code, with a search for lower electronic states, 2 runs (100 to 103 atoms): 48 to 56 s each on 16 vCPUs (AMD EPYC).", "rev-vdW-DF2 force constants of an adsorbate by finite differences in our DFT code (103 atoms): 1,221 s on 16 vCPUs (Intel Xeon)."]}